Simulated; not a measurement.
{"fragment": "SiH2I2", "formula": "SiH2I2", "covered_by": "(EtCp)*, 3 in the cell, or 1.9 a nm²", "abbreviations": {"EtCp": "ethylcyclopentadienyl, C7H9"}, "face": "CoSi(100)", "about": "Part of a network of reactions for the thermal atomic layer deposition of CoSi on itself. The slab was cut from the crystal at rev-vdW-DF2's lattice (a = 4.419 Å), and is 7.5 Å thick, with its lowest 50% of atoms held and Co and Si outermost. In rev-vdW-DF2 it had the lowest surface energy, by only 1 to 3%, of 29 endings of 6 low-index faces that aren't polar, each in its smallest cell, at chemical potentials midway between those of the film's equilibria with its two neighbouring solids. In rev-vdW-DF2's tests of this slab with Cl, CO and an adatom, a finer k-mesh than the energies' moved an energy of adsorption by up to 0.008 eV (0.5%), a wider cell (where the site was the same) by 0.005 eV (0.3%), and more held layers by 0.01 eV (0.7%), where the percentages are of those energies' mean size. The clean slab has no moment in rev-vdW-DF2, but r²SCAN+rVV10 has a magnetic state that is 20 meV an atom lower, which isn't used.", "method": "Plane-wave PAW DFT in our DFT code. rev-vdW-DF2 made the structures and vibrations, from starts that learned potentials proposed, and r²SCAN+rVV10, optB88-vdW and RPBE are single points on those structures. optB88-vdW is close kin to rev-vdW-DF2, so their agreement shows little. RPBE has no dispersion, so it binds large fragments too weakly, to the slab and to each other. A star marks what is adsorbed. Energies are electronic, with no zero-point energy unless they say so. PET-MAD ran with D3 dispersion. The slab is Co64Si64, with its lowest 64 atoms held, in a cell of 1.56 nm² by 27.5 Å, with a dipole correction. Its k-mesh is 2×2 shifted for structures and 2×2 shifted for energies, which are extrapolated from a Gaussian smearing of 0.2 eV. Each energy had a search for lower electronic states. rev-vdW-DF2's also tested for a magnet, and the other methods have spin only where it found one. In a bond or a structure the slab's atoms are marked (s) and the layer's (l), and z is from the slab's highest atom under the layer alone. Atoms count as bonded within 1.22 times the sum of their covalent radii plus 0.1 Å, and hollows of different stacking aren't told apart. Wavenumbers are with the slab held still, so by the reduced mass the stretch of a bond to one of its atoms is too low, by up to about half where that atom is much the lighter. The layer is held still too, so the stretch of a heavy atom's bond to one of its light atoms can be several times too low. The layer's copies are spectators, and whatever the equation names is added to them. Every structure has that same count, which stay whole on the slab but are arranged anew, and its energy is taken against the layer alone, as its own search arranged it, which needn't be the lowest way. What is added can squeeze the spectators into the rest of a small cell, which can cost more than on a wide face at this coverage. Only a metal atom that is added, bare or in a complex, may bond to spectators, and not if one of its ligands is their like. Any other bond to one counts as another species, and so as another step. Whether such a layer would form, or last at a process's temperature, isn't tested here.", "the_layer_alone_in_rev-vdW-DF2": {"copies_by_their_bonds": {"C to 1 Co (×2); C to 1 Si": 3}}, "known_errors": ["Against 9 binding energies of H, O and small molecules on Ru, Rh and Ir, derived from measurements, the mean absolute error was 0.33 eV (29% of the mean size) in rev-vdW-DF2, 0.49 (43%) in r²SCAN+rVV10, 0.33 (29%) in optB88-vdW and 0.29 (25%) in RPBE. In rev-vdW-DF2, all of them were too strong. RPBE's error is mostly that of NH₃ and two alkanes, which it binds too weakly or not at all. In rev-vdW-DF2, 7 differences between them of over 0.2 eV (0.61 on average) were 25% off, and 100% had the right sign. So rev-vdW-DF2 missed our pass mark (0.2 eV and 25%, with differences under 50% off and 85% right in sign). Trends between faces are barely tested. No measured case had a halogen, a precursor or a large ligand, or was on Mo or a compound.", "That check is of clean faces. Among spectators only two values were checked, water's binding among O on Ru and CO's barrier to burning among O on Rh (with 0.44 of a layer, against the measured 0.5), and the mean absolute error was 0.18 eV (20% of the mean size) in rev-vdW-DF2, 0.33 (37%) in r²SCAN+rVV10, 0.18 (21%) in optB88-vdW and 0.27 (30%) in RPBE. These are too few for a pass.", "A lower arrangement may exist. A fragment that is no step's reactant has seldom had such a start.", "Of 161 random states and tops on covered faces, a search twice as long from another seed found one lower by over 0.1 eV for 29 (18%), by 1.12 eV at most, and only a higher one for 25. It found one for 1 of the 2 that had none.", "In 14 random cases with no spin in the narrower cells, VASP's r²SCAN+rVV10 gave the saddles' heights over their two ends within 0.008 eV of this program's on average (1.0% of their mean size), and 0.04 eV at worst."], "search": "The learned potential PET-MAD relaxed 56 starts, and then 48 changes to the lowest. The starts brought the free molecule down onto the layer or into a hole in it, or took its poses from the clean face, so a lower form may lie behind a barrier. Some were set aside, as it broke up (9 starts). Another learned potential relaxed the lowest again. DFT relaxed 6 of the proposed structures. The given state is from one that was taken from the path of a step.", "reaction": "SiH2I2(g) → SiH2I2*", "its_energy_eV": {"covered": {"rev-vdW-DF2": -2.36, "r²SCAN+rVV10": -2.55, "optB88-vdW": -2.36, "RPBE": -0.93, "range": "1.62 eV, 79% of their mean size (0.19 eV without RPBE)", "signs": "agree"}, "clean": {"rev-vdW-DF2": -2.5, "r²SCAN+rVV10": -2.73, "optB88-vdW": -2.39, "RPBE": -1.22}}, "rise_from_the_clean_face_eV": {"rev-vdW-DF2": 0.14, "r²SCAN+rVV10": 0.18, "optB88-vdW": 0.03, "RPBE": 0.29, "range": "0.26 eV, 163% of their mean size (0.15 eV without RPBE)", "signs": "too near zero to tell"}, "entrance": "PET-MAD pressed the molecule through the layer onto the slab and lifted it off in several ways, and DFT relaxed only the highest point of the lowest one or two, with the height of its centre held and springs that keep its bonds from stretching far, which can raise it. A point whose layer then moved by over 0.8 Å is passed over, so the easiest way in may be lower. It lay 6.0 Å from the slab, and at -0.30 eV against the free molecule in rev-vdW-DF2. So no clear barrier over the gas was seen, but the potential may hide one further in. The layer moved by up to 0.4 Å in that relaxation, so a point further in may lie higher.", "in_rev-vdW-DF2": {"bonded": "I to 1 Co; Si to 1 Co; H to 1 Co", "bonded_on_the_clean_face": "I to 1 Co; Si to 1 Co and 1 Si; H to 1 Co; I to 1 Co and 1 Si", "bonds_to_the_slab_Å": {"I1–Co(s)": [2.58], "Si2–Co(s)": [2.18], "H3–Co(s)": [1.54]}, "own_bonds_Å": {"I1–Si2": 2.72, "Si2–H3": 1.82, "Si2–H4": 1.49, "Si2–I5": 2.54}, "bader_charge_e": -0.22, "bader_charges_e": {"I1": -0.32, "Si2": 1.52, "H3": -0.3, "H4": -0.64, "I5": -0.49}, "work_function_eV": {"the_layer_alone": 4.06, "with_it": 4.37}, "wavenumbers_cm-1": "26 46 62 75 92 108 225 266 357 476 658 723 805 1759 2181", "to_the_nearest_spectators_Å": ["H3–H(l) 2.15", "I1–H(l) 2.74", "I5–H(l) 2.99"], "structure_Å": "I1 0.00 0.00 2.30; Si2 1.75 2.06 2.02; H3 2.78 3.39 1.32; H4 2.75 1.41 2.91; I5 0.66 3.60 3.71; Co(s) -0.84 -0.30 -0.12; Co(s) 2.20 2.80 0.02; H(l) 4.31 4.69 2.09; H(l) -2.72 0.28 2.54; H(l) 0.35 6.21 2.27"}, "notes": ["Some of the clean face's values are from a cell of another width."], "doubts": ["Some of these results are doubtful; see the notes after them."], "notes_on_the_results": {"doubts": ["On PET-MAD 9 of 56 starts of SiH2I2* broke up, so it may split where it reaches the slab, as most of those starts put it in a ready hole in the layer. Its state is only the lowest that stayed whole.", "In rev-vdW-DF2 1 of 4 starts of SiH2I2* on the clean face didn't stay as they were. The lowest of those became SiHI2* + H*, 0.06 eV below the given state, which may be short-lived.", "On PET-MAD 35 of 112 starts of SiH2I2* on the clean face broke up, so it may split as it lands. Its state is only the lowest that stayed whole."]}, "run_times": ["a search for a fragment's layers with the learned potential PET-MAD (288 atoms): 15,707 s on 16 vCPUs (AMD EPYC).", "anneals by molecular dynamics, and relaxations with a learned potential, and not DFT (176 atoms): 137 s on one shared H100.", "relaxations with a learned potential, and not DFT, 2 runs (176 to 181 atoms): 2 to 3 s each on one shared H100.", "rev-vdW-DF2 relaxation of a slab in our DFT code, 10 runs (176 to 181 atoms): 198 to 622 s each on 16 vCPUs (AMD EPYC, Intel Xeon).", "rev-vdW-DF2 single point on a slab in our DFT code, with a search for lower electronic states, 6 runs (176 to 181 atoms): 63 to 3,667 s each on 16 vCPUs (AMD EPYC, Intel Xeon).", "a search for a fragment's poses with the learned potential PET-MAD (133 atoms): 1,487 s on 16 vCPUs (AMD EPYC).", "a search for a fragment's poses among spectators with the learned potential PET-MAD (181 atoms): 1,925 s on 16 vCPUs (AMD EPYC).", "r²SCAN+rVV10 single point on a slab in our DFT code, with a search for lower electronic states, 4 runs (176 to 181 atoms): 279 to 574 s each on 16 vCPUs (AMD EPYC, Intel Xeon).", "optB88-vdW single point on a slab in our DFT code, with a search for lower electronic states, 4 runs (176 to 181 atoms): 107 to 160 s each on 16 vCPUs (AMD EPYC, Intel Xeon).", "RPBE single point on a slab in our DFT code, with a search for lower electronic states, 4 runs (176 to 181 atoms): 55 to 121 s each on 16 vCPUs (AMD EPYC, Intel Xeon).", "rev-vdW-DF2 force constants of an adsorbate by finite differences in our DFT code (181 atoms): 1,271 s on 16 vCPUs (Intel Xeon).", "rev-vdW-DF2 relaxation with a molecule's height held in our DFT code, with the learned potential PET-MAD choosing the steps, 2 runs (181 atoms): 185 to 478 s each on 16 vCPUs (AMD EPYC, Intel Xeon)."]}